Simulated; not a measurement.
{"formula": "Ag4In5Ga", "space_group": "C2/m", "property": "relaxed structure and formation energy", "method": {"name": "r²SCAN", "program": "dft", "known_error": "On alloys and other crystals with few anions or none in our tests, it missed measured formation enthalpies by 0.05 eV per atom and volumes by 1.5% on average. Its competing phases and elements may have used any of our builds. Put on one zero, their energies agreed within 0.13 meV per atom in nine of ten, but about one magnetic run in fifty ended in another state."}, "notes": ["A learned potential took the relaxation's first steps, and DFT finished it. No distortion of lower symmetry was looked for, except any that an order of spins or orbitals brings, so the crystal may be unstable against one.", "The hull is built from a list of measured and predicted phases of these elements, in the same method. Most of those were relaxed by a learned potential and then loosely by DFT, which in a few left the potential's cell as it was.", "In our tests the cohesive energies of 22 transition metals missed by 0.4 eV per atom on average, and a compound carries its elements' errors in proportion.", "The states at the Fermi level are averaged over about 0.1 eV.", "A label such as Ag1 counts that element's sites, in the structure's order.", "The formation energy is relative to fcc Ag, tetragonal In and α-Ga.", "Our list of phases has no other structure of this formula, so none was compared."], "structure": {"cell": {"a": 15.421, "b": 3.301, "c": 8.845, "beta": 105.53}, "sites": [["Ag", "4i", 0.1205, 0, 0.3146], ["Ag", "4i", 0.457, 0, 0.2408], ["In", "2a", 0, 0, 0], ["In", "4i", 0.3144, 0, 0.3947], ["In", "4i", 0.3131, 0, 0.9227], ["Ga", "2c", 0, 0, 0.5]], "relaxed_in": "r²SCAN", "before_relaxation": {"source": "a calculated one from the Alexandria database", "space_group": "C2/m", "cell": {"a": 15.981, "b": 3.285, "c": 8.889, "beta": 106.13}, "sites": [["Ag", "4i", 0.1224, 0, 0.3159], ["Ag", "4i", 0.4578, 0, 0.2409], ["In", "2a", 0, 0, 0], ["In", "4i", 0.3153, 0, 0.3889], ["In", "4i", 0.316, 0, 0.9299], ["Ga", "2c", 0, 0, 0.5]]}}, "values": {"formation_energy_eV_per_atom": 0.028, "energy_above_hull_meV_per_atom": 84, "cohesive_energy_eV_per_atom": 2.6, "band_gap_eV": 0.0, "states_at_fermi_level_per_eV_per_atom": 0.35, "unenhanced_sommerfeld_coefficient_mJ_per_K2_per_mol_of_atoms": 0.81, "density_g_per_cm3": 8.23, "volume_Å3_per_atom": 21.69, "magnetic_order": "none", "dimensions_of_bonding": 3, "is_polar": false, "nearest_neighbours_Å": {"Ag–Ga": 2.76, "Ag–In": 2.88}, "neighbours": {"Ag1": "1 Ga at 2.79 Å, 6 In at 2.88 to 3.05 Å and 4 Ag (2 at 2.94 and 2 at 3.30 Å)", "Ag2": "2 Ga at 2.76 Å, 4 In (1 at 2.88, 2 at 2.91 and 1 at 3.08 Å) and 4 Ag (2 at 2.94 and 2 at 3.30 Å)", "In1": "6 Ag (2 at 2.90 and 4 at 2.91 Å) and 6 In (4 at 3.23 and 2 at 3.30 Å) [cuboctahedron]", "In2": "4 Ag (2 at 2.88 and 2 at 2.99 Å), 2 Ga at 3.22 Å and 6 In (2 at 3.30, 2 at 3.39 and 2 at 3.48 Å) [distorted anticuboctahedron]", "In3": "3 Ag (2 at 3.05 and 1 at 3.08 Å) and 8 In at 3.13 to 3.39 Å", "Ga": "6 Ag (4 at 2.76 and 2 at 2.79 Å), 4 In at 3.22 Å and 2 Ga at 3.30 Å [distorted cuboctahedron]"}, "lowest_mixture_of_other_formulas": [{"formula": "AgIn2", "space_group": "Fm-3m", "share_of_atoms": 0.66, "formation_energy_eV_per_atom": -0.066, "structure_is_by_analogy": true}, {"formula": "Ag3In", "space_group": "Pmmn", "share_of_atoms": 0.24, "formation_energy_eV_per_atom": -0.054, "structure_is_by_analogy": true}, {"formula": "Ga", "share_of_atoms": 0.1}], "energy_above_that_mixture_meV_per_atom": 84}, "notes_on_the_results": {"notes": ["The AgIn₂ in the mixture lies 19 meV per atom below a measured form, which is in space group I4/mcm (COD 1509415).", "No lower state came from starting with parallel spins."]}, "run_times": {"relaxation_and_ground_state": ["The learned potential PET-MAD, first guess at the structure, which DFT may not use (10 atoms): 16 s on 4 vCPUs (AMD EPYC).", "r²SCAN single point, 2 runs (10 atoms): 10 s (180 k-points, light settings) and 13 s (60 k-points, spin-polarised) on 4 vCPUs (AMD EPYC).", "r²SCAN single point, 3 runs (10 atoms): from 7 s (180 k-points, spin-polarised, light settings) to 12 s (480 k-points) on 16 vCPUs (AMD EPYC), summing to 28 s.", "r²SCAN relaxation, 2 runs (10 atoms): 11 s (192 k-points, 5 steps) and 33 s (480 k-points, 8 steps) on 16 vCPUs (AMD EPYC).", "r²SCAN single point with band energies (10 atoms, 240 k-points, bands at 320 k-points): 17 s on 16 vCPUs (AMD EPYC).", "Together these used 26 vCPU-minutes."]}}